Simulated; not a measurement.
{"formula": "Rb3(B12H12)Cl", "space_group": "R-3m", "property": "refractive index and optical absorption", "method": {"name": "r²SCAN by independent particles, moved to HSE06's gap, without excitons, local fields, phonons or spin–orbit coupling", "program": "dft", "known_error": "In our tests on 54 crystals with direct gaps over 1.2 eV, it missed the refractive index measured below the gap by 3% on average, while Abbe numbers were about a quarter too high, and absorption near the edge was often only half the measured."}, "notes": ["The onsets rest on HSE06's gap, which is too narrow in such halides, and leave out excitons, which lower a real edge and so take back part of that error. In our tests on five, that gap lay from 1.5 eV under the measured edge of absorption to 0.3 above it.", "The remaining notes are on the crystal's structure and ground state.", "The gap in r²SCAN is typically 20 to 30% too narrow, by our tests."], "structure": {"cell": {"a": 10.07, "c": 11.329}, "sites": [["Rb", "9d", 0.5, 0, 0.5], ["B", "18h", 0.0586, 0.9414, 0.3817], ["B", "18h", 0.095, 0.905, 0.5282], ["H", "18h", 0.1, 0.9, 0.2979], ["H", "18h", 0.1623, 0.8377, 0.5498], ["Cl", "3a", 0, 0, 0]], "relaxed_in": "r²SCAN", "starting_structure": "a calculated one from the Materials Project"}, "values": {"refractive_index_at_long_wavelengths": 1.74, "electronic_permittivity": 3.04, "refractive_index_at_589_nm": 1.77, "refractive_index_at_589_nm_by_polarisation": {"across c": 1.77, "along c": 1.76}, "birefringence_at_long_wavelengths": 0.005, "birefringence_at_589_nm": 0.005, "abbe_number": 44, "onset_of_direct_absorption_at_1_per_μm_eV": 6.56, "onset_above_band_gap_eV": 0.14, "onset_of_direct_absorption_at_10_per_μm_eV": 7.39, "direct_absorption_at_589_nm_per_μm": 0, "efficiency_of_an_ideal_solar_cell_0.5_μm_thick_by_direct_absorption_percent": 0.0}, "ground_state": {"method": "r²SCAN", "program": "dft", "energy_above_hull_meV_per_atom": 0, "magnetic_order": "none"}, "notes_on_the_results": {"notes": ["Every transition is moved up by 0.75 eV, which makes the least direct gap 6.46 eV, as in HSE06. The band gap in HSE06 is 6.41 eV, and without phonons nothing is absorbed between the two.", "The transition across r²SCAN's least direct gap, at Γ, is weak: its Kane energy 2|p|²/m is 0.72 eV, as a mean over polarisations (0.00 across c and 2.2 along c). The first transition at that point whose mean Kane energy is 1 eV or more lies 0.07 eV higher.", "The polarisations' onsets lie close together: their spread, from where one reaches 1 per μm to where all do, is 0.03 eV.", "Up to 13 eV, the mean ε₂, smoothed, has peaks of 9.2 at 8.3 eV and 5.4 at 10.7 eV."]}, "run_times": {"this_property": ["HSE06 single point with band energies (28 atoms, 3×3×3 k-mesh, bands at 4 k-points): 26 s on 16 vCPUs (AMD EPYC).", "r²SCAN single point with independent-particle optics, 2 runs (28 atoms, 54 k-points): 12 s (1 k-point for the optics, 54 empty bands) and 5.7 min (81 empty bands) on 4 vCPUs (AMD EPYC).", "Together these used 30 vCPU-minutes."]}}